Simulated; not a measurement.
{"formula": "Lu3TaO7", "space_group": "Cmcm", "property": "infrared spectrum", "method": {"name": "r²SCAN, from the harmonic vibrations at Γ and the Born charges", "program": "dft", "known_error": "In our tests of r²SCAN on 200 measured infrared and Raman lines of 41 crystals, half of the frequencies were within 1.6% and nine in ten within 7%, soft ones worst, but no intensity was compared with a measurement."}, "notes": ["By symmetry, the optical modes are 8Ag + 8B1g + 5B2g + 6B3g, seen in Raman spectra alone; 9B1u + 11B2u + 9B3u, seen in infrared spectra alone; and 7Au, seen in neither.", "Only a few kinds of bond are examined in naming a mode's motion, so it may also stretch others.", "The lines are at their harmonic, transverse frequencies, and a negative one is imaginary. Stability away from Γ wasn't calculated. Intensities are areas, averaged over directions and for a mole of the formula as it's written. A relative one has the largest as 100, and is null where symmetry forbids the line. Brackets give the direction of the field that is absorbed. Only the main shares of the kinetic energy are given.", "The values leave out spin–orbit coupling.", "The remaining notes are on the crystal's structure and ground state.", "In a wide-gap oxide of Ti, V, Nb, Ta, Mo or W, the gap in r²SCAN is typically 0 to 15% below the measured edge of absorption, by our tests."], "values": {"infrared_active_lines": 29, "strongest_line_cm-1": null, "as_calculated_for_the_unstable_structure": {"strongest_line_cm-1": 224, "its_intensity_km_per_mol": 2548, "total_intensity_km_per_mol": 11900, "highest_polar_longitudinal_frequency_cm-1": 812, "lines": [{"frequency_cm-1": -84, "symmetry": "B2u (∥ b)", "relative_intensity": 27, "raman_active": false, "kinetic_energy": "Lu 72%, O 27%"}, {"frequency_cm-1": -80, "symmetry": "B1u (∥ c)", "relative_intensity": 1, "raman_active": false, "kinetic_energy": "Lu 89%"}, {"frequency_cm-1": 59, "symmetry": "Au", "relative_intensity": null, "raman_active": false, "kinetic_energy": "Lu 77%, O 20%"}, {"frequency_cm-1": 66, "symmetry": "B3u (∥ a)", "relative_intensity": 0, "raman_active": false, "kinetic_energy": "Lu 72%, Ta 23%"}, {"frequency_cm-1": 73, "symmetry": "B1g", "relative_intensity": null, "raman_active": true, "kinetic_energy": "O 55%, Lu 45%"}, {"frequency_cm-1": 81, "symmetry": "Au", "relative_intensity": null, "raman_active": false, "kinetic_energy": "Lu 89%"}, {"frequency_cm-1": 82, "symmetry": "B2u (∥ b)", "relative_intensity": 5, "raman_active": false, "kinetic_energy": "Lu 85%"}, {"frequency_cm-1": 86, "symmetry": "B1u (∥ c)", "relative_intensity": 0, "raman_active": false, "kinetic_energy": "Lu 64%, Ta 35%"}, {"frequency_cm-1": 96, "symmetry": "Ag", "relative_intensity": null, "raman_active": true, "kinetic_energy": "Lu 97%"}, {"frequency_cm-1": 112, "symmetry": "B1u (∥ c)", "relative_intensity": 2, "raman_active": false, "kinetic_energy": "Lu 51%, Ta 43%"}, {"frequency_cm-1": 117, "symmetry": "B2g", "relative_intensity": null, "raman_active": true, "kinetic_energy": "O 57%, Lu 43%"}, {"frequency_cm-1": 118, "symmetry": "B3u (∥ a)", "relative_intensity": 6, "raman_active": false, "kinetic_energy": "O 57%, Lu 30%"}, {"frequency_cm-1": 118, "symmetry": "Ag", "relative_intensity": null, "raman_active": true, "kinetic_energy": "Lu 98%"}, {"frequency_cm-1": 127, "symmetry": "B1u (∥ c)", "relative_intensity": 0, "raman_active": false, "kinetic_energy": "Ta 69%, O 20%"}, {"frequency_cm-1": 132, "symmetry": "Au", "relative_intensity": null, "raman_active": false, "kinetic_energy": "O 43%, Ta 36%, Lu 22%"}, {"frequency_cm-1": 138, "symmetry": "B3u (∥ a)", "relative_intensity": 29, "raman_active": false, "kinetic_energy": "Lu 60%, O 39%"}, {"frequency_cm-1": 139, "symmetry": "B2u (∥ b)", "relative_intensity": 7, "raman_active": false, "kinetic_energy": "Lu 59%, Ta 27%"}, {"frequency_cm-1": 141, "symmetry": "B1g", "relative_intensity": null, "raman_active": true, "kinetic_energy": "Lu 58%, O 42%"}, {"frequency_cm-1": 159, "symmetry": "B2u (∥ b)", "relative_intensity": 0, "raman_active": false, "kinetic_energy": "Lu 78%"}, {"frequency_cm-1": 160, "symmetry": "B2g", "relative_intensity": null, "raman_active": true, "kinetic_energy": "Lu 56%, O 44%"}, {"frequency_cm-1": 162, "symmetry": "B3g", "relative_intensity": null, "raman_active": true, "kinetic_energy": "Lu 97%"}, {"frequency_cm-1": 172, "symmetry": "B1g", "relative_intensity": null, "raman_active": true, "kinetic_energy": "Lu 73%, O 27%"}, {"frequency_cm-1": 182, "symmetry": "Au", "relative_intensity": null, "raman_active": false, "kinetic_energy": "O 55%, Ta 36%"}, {"frequency_cm-1": 187, "symmetry": "B2u (∥ b)", "relative_intensity": 2, "raman_active": false, "kinetic_energy": "Ta 50%, O 38%"}, {"frequency_cm-1": 200, "symmetry": "B1g", "relative_intensity": null, "raman_active": true, "kinetic_energy": "O 83%, Lu 17%"}, {"frequency_cm-1": 224, "symmetry": "B1u (∥ c)", "relative_intensity": 100, "raman_active": false, "kinetic_energy": "O 81%"}, {"frequency_cm-1": 226, "symmetry": "B3u (∥ a)", "relative_intensity": 2, "raman_active": false, "kinetic_energy": "O 70%, Lu 27%"}, {"frequency_cm-1": 255, "symmetry": "B3u (∥ a)", "relative_intensity": 64, "raman_active": false, "kinetic_energy": "O 56%, Lu 27%, Ta 17%"}, {"frequency_cm-1": 266, "symmetry": "Au", "relative_intensity": null, "raman_active": false, "kinetic_energy": "O 83%, Ta 15%"}, {"frequency_cm-1": 267, "symmetry": "B2u (∥ b)", "relative_intensity": 28, "raman_active": false, "kinetic_energy": "O 48%, Ta 31%, Lu 21%"}, {"frequency_cm-1": 278, "symmetry": "Ag", "relative_intensity": null, "raman_active": true, "kinetic_energy": "O 98%"}, {"frequency_cm-1": 291, "symmetry": "B1u (∥ c)", "relative_intensity": 2, "raman_active": false, "kinetic_energy": "O 74%, Ta 18%"}, {"frequency_cm-1": 316, "symmetry": "B3u (∥ a)", "relative_intensity": 0, "raman_active": false, "kinetic_energy": "O 70%, Ta 20%"}, {"frequency_cm-1": 324, "symmetry": "B1g", "relative_intensity": null, "raman_active": true, "kinetic_energy": "O 94%"}, {"frequency_cm-1": 332, "symmetry": "B2g", "relative_intensity": null, "raman_active": true, "kinetic_energy": "O 100%"}, {"frequency_cm-1": 333, "symmetry": "B3g", "relative_intensity": null, "raman_active": true, "kinetic_energy": "O 99%"}, {"frequency_cm-1": 342, "symmetry": "B1u (∥ c)", "relative_intensity": 7, "raman_active": false, "kinetic_energy": "O 99%"}, {"frequency_cm-1": 348, "symmetry": "B3u (∥ a)", "relative_intensity": 7, "raman_active": false, "kinetic_energy": "O 92%"}, {"frequency_cm-1": 363, "symmetry": "B2u (∥ b)", "relative_intensity": 39, "raman_active": false, "kinetic_energy": "O 64%, Ta 32%"}, {"frequency_cm-1": 365, "symmetry": "Au", "relative_intensity": null, "raman_active": false, "kinetic_energy": "O 98%"}, {"frequency_cm-1": 390, "symmetry": "Ag", "relative_intensity": null, "raman_active": true, "kinetic_energy": "O 100%"}, {"frequency_cm-1": 401, "symmetry": "B2g", "relative_intensity": null, "raman_active": true, "kinetic_energy": "O 100%"}, {"frequency_cm-1": 402, "symmetry": "B3g", "relative_intensity": null, "raman_active": true, "kinetic_energy": "O 100%"}, {"frequency_cm-1": 418, "symmetry": "B2u (∥ b)", "relative_intensity": 19, "raman_active": false, "kinetic_energy": "O 94%"}, {"frequency_cm-1": 418, "symmetry": "Ag", "relative_intensity": null, "raman_active": true, "kinetic_energy": "O 98%"}, {"frequency_cm-1": 440, "symmetry": "B1g", "relative_intensity": null, "raman_active": true, "kinetic_energy": "O 100%"}, {"frequency_cm-1": 461, "symmetry": "B2u (∥ b)", "relative_intensity": 0, "raman_active": false, "kinetic_energy": "O 94%"}, {"frequency_cm-1": 464, "symmetry": "B3g", "relative_intensity": null, "raman_active": true, "kinetic_energy": "O 99%"}, {"frequency_cm-1": 499, "symmetry": "Ag", "relative_intensity": null, "raman_active": true, "kinetic_energy": "O 100%"}, {"frequency_cm-1": 501, "symmetry": "B3u (∥ a)", "relative_intensity": 24, "raman_active": false, "kinetic_energy": "O 98%"}, {"frequency_cm-1": 514, "symmetry": "B2u (∥ b)", "relative_intensity": 2, "raman_active": false, "kinetic_energy": "O 96%"}, {"frequency_cm-1": 529, "symmetry": "B1g", "relative_intensity": null, "raman_active": true, "kinetic_energy": "O 100%"}, {"frequency_cm-1": 537, "symmetry": "B1u (∥ c)", "relative_intensity": 24, "raman_active": false, "kinetic_energy": "O 96%", "motion": "stretches Ta–O"}, {"frequency_cm-1": 540, "symmetry": "Au", "relative_intensity": null, "raman_active": false, "kinetic_energy": "O 97%", "motion": "stretches Ta–O"}, {"frequency_cm-1": 547, "symmetry": "Ag", "relative_intensity": null, "raman_active": true, "kinetic_energy": "O 100%"}, {"frequency_cm-1": 615, "symmetry": "B3u (∥ a)", "relative_intensity": 19, "raman_active": false, "kinetic_energy": "O 99%"}, {"frequency_cm-1": 618, "symmetry": "B2u (∥ b)", "relative_intensity": 21, "raman_active": false, "kinetic_energy": "O 96%", "motion": "stretches Ta–O"}, {"frequency_cm-1": 662, "symmetry": "B2g", "relative_intensity": null, "raman_active": true, "kinetic_energy": "O 100%", "motion": "stretches Ta–O"}, {"frequency_cm-1": 703, "symmetry": "B3g", "relative_intensity": null, "raman_active": true, "kinetic_energy": "O 100%", "motion": "stretches Ta–O"}, {"frequency_cm-1": 720, "symmetry": "B1g", "relative_intensity": null, "raman_active": true, "kinetic_energy": "O 100%", "motion": "stretches Ta–O"}, {"frequency_cm-1": 728, "symmetry": "B1u (∥ c)", "relative_intensity": 29, "raman_active": false, "kinetic_energy": "O 98%", "motion": "stretches Ta–O"}, {"frequency_cm-1": 797, "symmetry": "Ag", "relative_intensity": null, "raman_active": true, "kinetic_energy": "O 100%", "motion": "stretches Ta–O"}, {"frequency_cm-1": 962, "symmetry": "B3g", "relative_intensity": null, "raman_active": true, "kinetic_energy": "O 100%", "motion": "stretches Ta–O"}]}}, "structure": {"cell": {"a": 10.368, "b": 7.22, "c": 7.358}, "sites": [["Lu", "4a", 0, 0, 0], ["Lu", "8g", 0.2305, 0.2848, 0.25], ["Ta", "4b", 0, 0.5, 0], ["O", "4c", 0, 0.414, 0.25], ["O", "8g", 0.1332, 0.0208, 0.25], ["O", "16h", 0.1306, 0.3053, 0.5372]], "relaxed_in": "r²SCAN", "starting_structure": "a calculated one from the Materials Project"}, "ground_state": {"method": "r²SCAN", "program": "dft", "energy_above_hull_meV_per_atom": 47, "magnetic_order": "none"}, "notes_on_the_results": {"notes": ["No line or strength counts as a value, since the structure is unstable.", "The Born charges, as means over directions and each element's atoms, are 3.96 for Lu, 6.88 for Ta and −2.68 for O. A line's dipole needn't follow from the mean Born charges, since their principal values run from −5.12 to −1.62 for O.", "An imaginary frequency means that in r²SCAN the crystal would distort along that vibration. Moving the atoms along the vibration at 84i cm⁻¹ would lower the space group to Amm2.", "The remaining notes are on the crystal's structure and ground state.", "Another structure of this formula, one built by analogy with a form of Er₃TaO₇, in space group P-1, lies 38 meV per atom below the crystal."]}, "run_times": {"this_property": ["r²SCAN DFPT Γ-point phonons, permittivity and Born charges with their ground state (22 atoms, 45 k-points, further k-points of its own for the field's response): 80 s on 16 vCPUs (AMD EPYC)."]}}